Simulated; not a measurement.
{"formula": "Cs2NaTlCl4", "space_group": "P2/m", "property": "band gap", "method": {"name": "HSE06, without phonons or spin–orbit coupling, but for the values that name the coupling", "program": "dft", "known_error": "In our tests on ten halides of Tl or Pb, HSE06 without spin–orbit coupling missed the measured gap by 0.3 eV on average, either way."}, "notes": ["The change that spin–orbit coupling makes to the gap is from HSE06 made self-consistent with it.", "In our tests on five halides of Tl or Pb, HSE06's gap with the coupling was 0.4 to 1.0 eV narrower than the measured one.", "Coordinates of k are in the reciprocal axes of the conventional cell."], "values": {"band_gap_eV": 4.54, "gap_type": "indirect", "valence_top_at": "zone-boundary point k = (0, 0.5, 0.5)", "conduction_bottom_at": "zone-boundary point k = (0, 0, 0.5)", "least_direct_gap_eV": 4.69, "least_direct_gap_at": "zone-boundary point k = (0, 0, 0.5)", "band_gap_with_spin_orbit_eV": 4.37, "least_direct_gap_with_spin_orbit_eV": 4.52}, "structure": {"cell": {"a": 7.909, "b": 4.515, "c": 7.955, "beta": 108.7}, "sites": [["Cs", "1a", 0, 0, 0], ["Cs", "1e", 0.5, 0.5, 0], ["Na", "1f", 0, 0.5, 0.5], ["Tl", "1g", 0.5, 0, 0.5], ["Cl", "2m", 0.2204, 0, 0.7074], ["Cl", "2n", 0.24, 0.5, 0.2879]], "relaxed_in": "r²SCAN+rVV10", "starting_structure": "a calculated one from the Alexandria database"}, "ground_state": {"method": "r²SCAN+rVV10", "program": "dft", "energy_above_hull_meV_per_atom": 74, "band_gap_eV": 3.9, "band_gap_with_spin_orbit_eV": 3.73, "magnetic_order": "none"}, "run_times": {"this_property": ["HSE06 single point with band energies, 2 runs (8 atoms, bands at 1 k-point): 6 s (18 k-points) and 7 s (16 k-points) on 16 vCPUs (Intel Xeon).", "HSE06+SOC single point with band energies (8 atoms, 18 k-points, bands at 1 k-point): 49 s on 16 vCPUs (Intel Xeon).", "Together these used 17 vCPU-minutes."]}}